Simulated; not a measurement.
{"formula": "RbPuGe2Cl8", "space_group": "P-1", "property": "orbital make-up of the electronic states", "method": {"name": "r²SCAN+U (U = 1 eV on Pu), with Löwdin's projections of the states", "program": "dft", "known_error": "We haven't tested it with a U on an f shell, and without a U another choice of orbitals often changes a share by 10 to 60% of itself, and typically moves a centre by 0.1 eV, or by 0.3 for an early metal's d and 0.7 for a metal's p."}, "notes": ["The DFT code projects the states on free atoms' orbitals, made orthogonal by Löwdin's method, and our own script averages over energy, so counts and shares are approximate.", "A shell's centre is the mean energy of the middle 80% of its filled states, over all its element's atoms, and its marks are the means around their 10% and 90% points. Its count includes its share of the bonds, so a formally empty shell has one too.", "Energies are from the valence-band top, and states are counted down to −12 eV, or −17 for Rb 4p, Pu 6d, Ge 4s, Ge 4p and Cl 3p. A shell may have gaps between its marks, so its centre is a mean and needn't be a level. Weight in a distant band can pull a mark far out, and the centre too.", "The U lowers the filled states of the shell that it acts on and raises the empty ones, so these figures depend on its size.", "In reality the 5f states of Pu are much changed by spin–orbit coupling and by correlation, which are left out, so their figures are only a rough guide.", "The shares of the highest filled and the lowest empty state are means over any states that are degenerate with them. Those within 0.3 eV can differ, since a flatter band nearby can outweigh that state.", "The rest of the states lies in shells that aren't named, such as most elements' outer s, or in no orbital, as between the atoms. Most metals' empty p shells aren't projected on, so their neighbours' counts and shares take in part of that weight.", "The d shell of Pu is wide enough to take in part of the neighbours' states, so its weight in the filled states can be too high.", "These states are calculated without spin–orbit coupling, which would split Rb 4p.", "The remaining notes are on the crystal's structure and ground state.", "With spin–orbit coupling a gap in r²SCAN+U is usually too narrow, so it needn't be nearer the real one than the gap without.", "r²SCAN+U can choose the wrong magnetic order, or give one to a crystal that really has none."], "caution": "The crystal's structure or ground state is in some doubt; see the notes after the results.", "structure": {"cell": {"a": 6.086, "b": 6.897, "c": 9.35, "alpha": 84, "beta": 88.82, "gamma": 87.02}, "sites": [["Rb", "1a", 0, 0, 0], ["Pu", "1b", 0, 0, 0.5], ["Ge", "2i", 0.4796, 0.4624, 0.2642], ["Cl", "2i", 0.2248, 0.8219, 0.2976], ["Cl", "2i", 0.2532, 0.3326, 0.4615], ["Cl", "2i", 0.2813, 0.862, 0.7185], ["Cl", "2i", 0.2595, 0.3828, 0.0882]], "relaxed_in": "r²SCAN+U (U = 1 eV on Pu)", "starting_structure": "a calculated one from the Alexandria database"}, "values": {"filled_shells": {"Rb 4p": {"electrons_per_atom": 6.0, "centre_eV": -9.84, "lower_mark_eV": -9.9, "upper_mark_eV": -9.8}, "Pu 6d": {"electrons_per_atom": 1.7, "centre_eV": null, "lower_mark_eV": null, "upper_mark_eV": -1.9}, "Pu 5f": {"electrons_per_atom": 5.2, "centre_eV": -0.54, "lower_mark_eV": -2.1, "upper_mark_eV": 0.0}, "Ge 4s": {"electrons_per_atom": 1.9, "centre_eV": -5.79, "lower_mark_eV": -10.4, "upper_mark_eV": -0.9}, "Ge 4p": {"electrons_per_atom": 1.5, "centre_eV": null, "lower_mark_eV": null, "upper_mark_eV": -1.1}, "Cl 3p": {"electrons_per_atom": 5.4, "centre_eV": -2.6, "lower_mark_eV": -4.3, "upper_mark_eV": -1.5}}, "shares_within_0.3_eV_of_the_valence_band_top_percent": {"Pu 5f": 88, "Cl 3p": 9, "Ge 4s": 1, "Ge 4p": 1, "the rest": 1}, "shares_within_0.3_eV_of_the_conduction_band_bottom_percent": {"Pu 5f": 91, "Cl 3p": 5, "Ge 4p": 2, "the rest": 2}, "shares_of_the_highest_filled_state_percent": {"Pu 5f": 99, "Cl 3p": 1}, "shares_of_the_lowest_empty_state_percent": {"Pu 5f": 92, "Cl 3p": 4, "Ge 4p": 2, "the rest": 2}, "other_spins_edge_below_the_valence_band_top_eV": 0.7, "other_spins_edge_above_the_conduction_band_bottom_eV": 1.45, "top_and_bottom_have_opposite_spins": false}, "ground_state": {"method": "r²SCAN+U", "program": "dft", "energy_above_hull_meV_per_atom": 67, "magnetic_order": "ferromagnetic", "kind_of_order_is_decided_in_this_method": false}, "notes_on_the_results": {"notes": ["Part of Pu 6d lies far down, among the s bands, which pull its lower mark down to −15.1 eV, and can pull its centre too, which comes out at −5.74 eV, so neither is given as a value.", "Part of Ge 4p lies far down, among the s bands, which pull its lower mark down to −15.0 eV, and can pull its centre too, which comes out at −4.70 eV, so neither is given as a value.", "The highest energy at which Rb 4p holds most of the states is −9.78 eV, and the next band begins 2.10 eV above that.", "The remaining notes are on the crystal's structure and ground state.", "The ground state's moments on plutonium are the spins alone, without the orbital moments that spin–orbit coupling brings. The real moments on plutonium, and their order, may be quite different, or they may vanish.", "The magnetic order is undecided, since the lowest states are too close to rank with confidence.", "The electrons with a U may settle in several states, and this is the lowest that a search found in this cell."]}, "run_times": {"this_property": ["r²SCAN+U single point with density of states (12 atoms, 48 k-points, 432-point k-mesh for the density of states, spin-polarised): 2.3 min on 16 vCPUs (Intel Xeon)."]}}